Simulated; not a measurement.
{"step": "Co(CO)4* → Co(CO)3* + CO*", "covered_by": "CH3CH(CH2)CH3*, 2 in the cell, or 2.2 a nm²", "abbreviations": {"CH3CH(CH2)CH3": "isobutyl, C4H9"}, "face": "CoAl(110)", "about": "Part of a network of reactions for the thermal atomic layer deposition of CoAl on itself. The slab was cut from the crystal at rev-vdW-DF2's lattice (a = 2.839 Å), and is 6.2 Å thick, with its lowest 50% of atoms held and Al and Co outermost. It's the face that NiAl and RhAl have lowest in rev-vdW-DF2, and its surface energy is 5% above that of CoAl's own lowest, (210), at the middle of the film's range of chemical potentials. In rev-vdW-DF2's tests of this slab with Cl, CO and an adatom, a finer k-mesh than the energies' moved an energy of adsorption by up to 0.02 eV (0.8%), a wider cell (where the site was the same) by 0.006 eV (0.3%), and more held layers by 0.04 eV (1.9%), where the percentages are of those energies' mean size. The clean slab has no moment in rev-vdW-DF2, but r²SCAN+rVV10 has a magnetic state that is 41 meV an atom lower, which isn't used.", "method": "Plane-wave PAW DFT in our DFT code. rev-vdW-DF2 made the structures and vibrations, from starts that learned potentials proposed, and r²SCAN+rVV10, optB88-vdW and RPBE are single points on those structures. optB88-vdW is close kin to rev-vdW-DF2, so their agreement shows little. RPBE has no dispersion, so it binds large fragments too weakly, to the slab and to each other. A star marks what is adsorbed. Energies are electronic, with no zero-point energy unless they say so. PET-MAD ran with D3 dispersion. The slab is Al32Co32, with its lowest 32 atoms held, in a cell of 0.91 nm² by 22.5 Å, with a dipole correction. Its k-mesh is 2×2 shifted for structures and 3×3 shifted for energies, which are extrapolated from a Gaussian smearing of 0.2 eV. Each energy had a search for lower electronic states. rev-vdW-DF2's also tested for a magnet, and the other methods have spin only where it found one. In a bond or a structure the slab's atoms are marked (s) and the layer's (l), and z is from the slab's highest atom under the layer alone. Atoms count as bonded within 1.22 times the sum of their covalent radii plus 0.1 Å, and hollows of different stacking aren't told apart. Wavenumbers are with the slab held still, so by the reduced mass the stretch of a bond to one of its atoms is too low, by up to about half where that atom is much the lighter. The layer is held still too, so the stretch of a heavy atom's bond to one of its light atoms can be several times too low. The layer's copies are spectators, and whatever the equation names is added to them. Every structure has that same count, which stay whole on the slab but are arranged anew, and its energy is taken against the layer alone, as its own search arranged it, which needn't be the lowest way. What is added can squeeze the spectators into the rest of a small cell, which can cost more than on a wide face at this coverage. Only a metal atom that is added, bare or in a complex, may bond to spectators, and not if one of its ligands is their like. Any other bond to one counts as another species, and so as another step. Whether such a layer would form, or last at a process's temperature, isn't tested here. Each reactant and product is at its lowest found, in a cell of its own with the whole layer. But Co(CO)4* was sought by landing the free molecule, so a lower form may lie behind a barrier. A path may pass through such a form, and the values still count from the given one.", "the_layer_alone_in_rev-vdW-DF2": {"copies_by_their_bonds": {"C to 1 Al and 2 Co": 2}}, "search": "The learned potential PET-MAD began 18 scans and 40 guesses with the bonds half made, tried tops in 64 further arrangements of the spectators, and refined the lowest. DFT tried 1 of its lowest paths, and a lower one may exist. Moves between sites, of the spectators too, are taken to be faster than the step.", "known_errors": ["Against 15 barriers of small molecules on Ru, Rh, Ir and NiAl, derived from measurements (three are those of functionals that match molecular beams, one of them RPBE), the mean absolute error was 0.41 eV (46% of the mean size) in rev-vdW-DF2, 0.50 (55%) in r²SCAN+rVV10, 0.35 (39%) in optB88-vdW and 0.16 (18%) in RPBE. On average rev-vdW-DF2 put the 7 from the gas 0.56 eV (77%) too low, the 5 splittings on the surface 0.29 eV (31%) too low and the 3 recombinations 0.28 eV (22%) too high. In rev-vdW-DF2, 29 differences between them of over 0.2 eV (0.87 on average) were 58% off, and 86% had the right sign. So rev-vdW-DF2 missed our pass mark (0.2 eV and 25%, with differences under 50% off and 85% right in sign). RPBE met it. Trends between faces are barely tested. No measured case had a halogen, a precursor or a large ligand, or was on Mo or a silicide.", "In all 26 whole reactions that were checked against tabulated enthalpies (of metal halides, carbonyls and RuO₄), all four methods put the way from the gaseous precursor to the film too far uphill, by a mean 1.6 to 1.9 eV a molecule (47% to 57% of the mean size). Their spread doesn't show this error, and how it's shared among the steps is unknown.", "That check is of clean faces. Among spectators only two values were checked, water's binding among O on Ru and CO's barrier to burning among O on Rh (with 0.44 of a layer, against the measured 0.5), and the mean absolute error was 0.18 eV (20% of the mean size) in rev-vdW-DF2, 0.33 (37%) in r²SCAN+rVV10, 0.18 (21%) in optB88-vdW and 0.27 (30%) in RPBE. These are too few for a pass.", "A lower arrangement may exist. A fragment that is no step's reactant has seldom had such a start.", "Of 161 random states and tops on covered faces, a search twice as long from another seed found one lower by over 0.1 eV for 29 (18%), by 1.12 eV at most, and only a higher one for 25. It found one for 1 of the 2 that had none.", "In 14 random cases with no spin in the narrower cells, VASP's r²SCAN+rVV10 gave the saddles' heights over their two ends within 0.008 eV of this program's on average (1.0% of their mean size), and 0.04 eV at worst."], "outcome": "The top is a saddle that was converged on DFT's forces, with a negative curvature along its mode. DFT relaxations from its two sides gave the structures before and after it. Those could stop at 0.05 eV/Å, so either may be a shelf and no true minimum.", "top_above_the_reactants_eV": {"covered": {"rev-vdW-DF2": 0.04, "r²SCAN+rVV10": 0.01, "optB88-vdW": 0.04, "RPBE": 0.04, "range": "0.03 eV, of values near zero (0.03 eV without RPBE)"}}, "top_above_the_free_molecule_eV": {"covered": {"rev-vdW-DF2": -4.13, "r²SCAN+rVV10": -4.37, "optB88-vdW": -4.09, "RPBE": -2.03, "range": "2.34 eV, 64% of their mean size (0.28 eV without RPBE)", "signs": "agree"}}, "entrance": "PET-MAD pressed the molecule through the layer onto the slab and lifted it off in several ways, and DFT relaxed only the highest point of the lowest one or two, with the height of its centre held and springs that keep its bonds from stretching far, which can raise it. A point whose layer then moved by over 0.8 Å is passed over, so the easiest way in may be lower. It lay 5.0 Å from the slab, and at -0.43 eV against the free molecule in rev-vdW-DF2. So no clear barrier over the gas was seen, but the potential may hide one further in. The layer moved by up to 0.4 Å in that relaxation, so a point further in may lie higher.", "rates": {"about": "By transition-state theory, at kT/h over the highest in free energy of the top and the two sides, with no tunnelling, diffusion or count of equivalent paths. Where two fragments meet, a constant is per site, and is to be multiplied by both coverages. The adsorbate's atoms vibrate harmonically on a rigid slab, with imaginary modes and those under 50 cm⁻¹ raised to that, which understates the entropy of what is loosely bound. They leave out the layer's own vibrations and the entropy of its arrangements. The products apart have no energy here, so no rise to them is counted.", "°C": [200, 300, 400], "forward": {"rev-vdW-DF2_zero_point_change_to_the_top_eV": -0.01, "rev-vdW-DF2_prefactor_over_the_top_at_300_°C_per_s": "4.5e+12", "log10_rate_constant_per_s": {"rev-vdW-DF2": [12.3, 12.4, 12.4], "r²SCAN+rVV10": [12.6, 12.6, 12.6], "optB88-vdW": [12.3, 12.4, 12.4], "RPBE": [12.3, 12.3, 12.4], "range": [0.3, 0.3, 0.2], "range_without_RPBE": [0.3, 0.2, 0.2]}}, "from_the_gas": {"about": "Of an ideal gas that is trapped at every collision, and then either leaves or takes this step, on 15 sites a nm². It assumes a free way to where the path begins, which may be a ready hole in the layer, so the real chance may be orders of magnitude lower.", "collisions_per_site_and_s_at_10_Pa": [6200.0, 5600.0, 5200.0], "log10_chance_per_collision_if_the_way_in_is_free": {"rev-vdW-DF2": [0.0, 0.0, 0.0], "r²SCAN+rVV10": [0.0, 0.0, 0.0], "optB88-vdW": [0.0, 0.0, 0.0], "RPBE": [0.0, 0.0, 0.0], "range": [0.0, 0.0, 0.0], "range_without_RPBE": [0.0, 0.0, 0.0]}}}, "in_rev-vdW-DF2": {"apart": {"Co(CO)4*": "Co to 2 Al and 2 Co; C to 1 Co (×2)"}, "along_the_path": {"before": {"eV_against_the_top_on_the_structures_mesh": -0.03, "parting_Co1–C4_Å": 2.02, "bonded": "Co to 2 Al and 2 Co; C to 1 Co (×2)"}, "top": {"eV_against_the_top_on_the_structures_mesh": 0.0, "parting_Co1–C4_Å": 2.5, "bonded": "Co to 2 Al and 2 Co; C to 1 Co (×2)"}, "after": {"eV_against_the_top_on_the_structures_mesh": -0.09, "parting_Co1–C4_Å": 3.03, "bonded": "Co to 2 Al and 2 Co; C to 1 Co; C to 2 Al and 2 Co"}}, "at_the_top": {"bonds_to_the_slab_Å": {"Co1–Co(s)": [2.47, 2.56], "Co1–Al(s)": [2.65, 2.65], "C2–Co(s)": [1.86], "C4–Co(s)": [1.74]}, "own_bonds_Å": {"Co1–C2": 1.89, "C2–O3": 1.19, "C4–O5": 1.18, "Co1–C6": 1.76, "C6–O7": 1.16, "Co1–C8": 1.76, "C8–O9": 1.16}, "bader_charge_e": -1.36, "bader_charges_e": {"Co1": 0.19, "C2": 0.67, "O3": -1.13, "C4": 0.6, "O5": -1.12, "C6": 0.85, "O7": -1.13, "C8": 0.85, "O9": -1.13}, "work_function_eV": {"the_layer_alone": 3.95, "with_it": 4.86}, "wavenumbers_cm-1": "64i 57 63 81 99 102 103 122 131 167 196 246 354 383 388 414 429 444 449 500 522 528 555 1725 1818 1927 1960", "to_the_nearest_spectators_Å": ["O5–C(l) 3.14", "O5–C(l) 3.14"], "structure_Å": "Co1 0.00 0.00 1.89; C2 -1.09 -1.54 1.76; O3 -1.60 -2.26 2.56; C4 1.42 2.01 1.51; O5 1.77 2.50 2.52; C6 1.19 -0.64 3.02; O7 1.85 -1.00 3.90; C8 -0.99 0.91 3.02; O9 -1.55 1.42 3.90; Al(s) 1.57 -1.03 0.02; Al(s) -1.50 1.14 0.02; Co(s) -0.88 -1.24 -0.06; Co(s) 0.97 1.37 -0.05; C(l) 0.43 5.16 3.54; C(l) 4.72 2.13 3.55"}}, "notes": ["On the clean face's lowest proposed path DFT found no saddle, as it only falls towards the products, so there is no top to compare."], "doubts": ["Some of these results are doubtful; see the notes after them."], "notes_on_the_results": {"doubts": ["On PET-MAD 22 of 56 starts of Co(CO)4* broke up, so it may split where it reaches the slab, as most of those starts put it in a ready hole in the layer. Its state is only the lowest that stayed whole."]}, "run_times": ["a search for a fragment's layers with the learned potential PET-MAD (142 atoms): 4,165 s on 16 vCPUs (AMD EPYC).", "anneals by molecular dynamics, and relaxations with a learned potential, and not DFT (90 atoms): 176 s on one shared H100.", "relaxations with a learned potential, and not DFT (90 atoms): 3 s on one shared H100.", "rev-vdW-DF2 relaxation of a slab in our DFT code, 5 runs (90 atoms): 65 to 200 s each on 16 vCPUs (AMD EPYC).", "rev-vdW-DF2 single point on a slab in our DFT code, with a search for lower electronic states, 4 runs (90 to 99 atoms): 21 to 446 s each on 16 vCPUs (AMD EPYC, Intel Xeon).", "a search for a fragment's poses with the learned potential PET-MAD (73 atoms): 1,938 s on 16 vCPUs (AMD EPYC).", "a search for a step's saddles with the learned potential PET-MAD, 2 runs (73 to 99 atoms): 1,382 to 2,162 s each on 16 vCPUs (AMD EPYC, Intel Xeon).", "a search for a fragment's poses among spectators with the learned potential PET-MAD (99 atoms): 1,135 s on 16 vCPUs (AMD EPYC).", "rev-vdW-DF2 search for a saddle and its ends in our DFT code, with the learned potential PET-MAD choosing the steps (99 atoms): 537 s on 16 vCPUs (AMD EPYC).", "r²SCAN+rVV10 single point on a slab in our DFT code, with a search for lower electronic states, 2 runs (90 to 99 atoms): 76 to 98 s each on 16 vCPUs (AMD EPYC).", "optB88-vdW single point on a slab in our DFT code, with a search for lower electronic states, 2 runs (90 to 99 atoms): 29 to 33 s each on 16 vCPUs (AMD EPYC).", "RPBE single point on a slab in our DFT code, with a search for lower electronic states, 2 runs (90 to 99 atoms): 28 s each on 16 vCPUs (AMD EPYC).", "rev-vdW-DF2 force constants of an adsorbate by finite differences in our DFT code, 2 runs (99 atoms): 230 to 308 s each on 16 vCPUs (AMD EPYC)."]}